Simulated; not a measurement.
{"formula": "NiTiWO6", "space_group": "P-31c", "property": "effective masses", "method": {"name": "r²SCAN+U without spin–orbit coupling or phonons, as the bare bands' conductivity masses, averaged over each edge's carriers at 300 K", "program": "The DFT code and BoltzTraP2 26.3.1"}, "notes": ["A carrier's mass is the harmonic mean over directions.", "The distance to the next band is the least at one k-point, among the states within 0.1 eV of the edge.", "Spin–orbit coupling on its heavy atoms can change the masses markedly.", "The moments are held in their order, which a real crystal may have lost at 300 K. Another order, even of nearly the same energy, can halve or double a heavy mass.", "These masses can depend strongly on the U, and with the same U two codes differed by a quarter in one of our tests. Real carriers in such a crystal may hop as small polarons, which are left out.", "Coordinates of k are in the reciprocal axes of the conventional cell.", "The remaining notes are on the crystal's structure and ground state.", "In our tests on oxides of divalent Mn or Ni, the gap in r²SCAN with a U was mostly too narrow, by up to 1.8 eV.", "r²SCAN+U can choose the wrong magnetic order, or give one to a crystal that really has none."], "caution": "Some of these results are doubtful; see the notes after them.", "structure": {"cell": {"a": 5.035, "c": 8.81}, "sites": [["Ni", "2b", 0, 0, 0], ["Ti", "2c", "1/3", "2/3", 0.25], ["W", "2d", "2/3", "1/3", 0.25], ["O", "12i", 0.0061, 0.3534, 0.6326]], "relaxed_in": "r²SCAN+U (U = 2.4 eV on Ni, 1.4 eV on Ti and 3 eV on W)", "starting_structure": "a calculated one from the Alexandria database"}, "values": {"electron_mass_mₑ": 3.4, "electron_masses_by_direction_mₑ": {"in the ab plane": 3.7, "along c": 3.0}, "electron_density_of_states_mass_mₑ": 10, "effective_density_of_conduction_states_at_300_K_per_cm3": 8.5e+20, "conduction_bottom_at": "near k = (0.16, 0.16, 0.04)", "distance_to_the_next_conduction_band_of_its_spin_eV": 0.05, "hole_mass_mₑ": 3.4, "hole_masses_by_direction_mₑ": {"in the ab plane": 5.9, "along c": 1.9}, "hole_density_of_states_mass_mₑ": 9.5, "effective_density_of_valence_states_at_300_K_per_cm3": 7.4e+20, "valence_top_at": "M", "distance_to_the_next_valence_band_of_its_spin_eV": 0.04}, "ground_state": {"method": "r²SCAN+U", "program": "dft", "energy_above_hull_meV_per_atom": 91, "magnetic_order": "antiferromagnetic"}, "notes_on_the_results": {"on_the_method": {"known_error": "We have no test on magnets or on bands as narrow as its electrons' and holes', whose masses depend strongly on the functional and the U, and whose real carriers often hop as small polarons."}}, "run_times": {"this_property": ["r²SCAN+U single point with band energies, 6 runs (18 atoms, 320 k-points, spin-polarised): from 12 s (bands at 1 k-point) to 47 s (bands at 320 k-points) on 16 vCPUs (AMD EPYC), summing to 3.0 min.", "BoltzTraP2, band interpolation and Boltzmann transport (18 atoms, 20 bands, 565 irreducible k-points): 19 s on 4 vCPUs (AMD EPYC).", "Together these used 48 vCPU-minutes."]}}